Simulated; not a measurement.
{"formula": "Rh2CrSn", "space_group": "P4/mmm", "property": "electric field gradients and quadrupole couplings", "method": {"name": "r²SCAN", "program": "dft", "known_error": "In our tests on 74 crystals, none a known magnet or with a U, 83 quadrupole couplings lay typically 10% from the measured ones, but small ones can be far off, and in four salts with nearly degenerate d orbitals Fe's Mössbauer splittings were mostly 1.6 to 3 times too large."}, "notes": ["The gradients are for atoms at rest. Vzz is the tensor's principal value of largest size. A coupling is the size of eQVzz/h, for the isotope's tabulated quadrupole moment Q (Stone, IAEA, INDC(NDS)-0833, 2021).", "Spin–orbit coupling is left out, which can move the gradients at and beside Sn. In our tests it moved some heavy elements' by next to nothing, and Bi's in Bi₂Se₃ by over half.", "The gradients are those of the magnetic state, whose order, uneven filling of the orbitals or slight distortion can give a site a gradient or an asymmetry that the structure's symmetry forbids. Where it makes a site's atoms differ, the largest is given. An NQR line leaves out the hyperfine field of that order, which would split it.", "The remaining notes are on the crystal's structure and ground state.", "r²SCAN puts the magnetic metals Cr, Fe and Co too low in energy beside many of their compounds, so one that has been made can seem unstable, most of all where that element is among its competing phases.", "r²SCAN can give a metal moments that are too large, or that the real one lacks, and can choose the wrong order."], "caution": "Some of these results are doubtful; see the notes after them.", "structure": {"cell": {"a": 4.164, "c": 3.538}, "sites": [["Rh", "2e", 0, 0.5, 0.5], ["Cr", "1a", 0, 0, 0], ["Sn", "1c", 0.5, 0.5, 0]], "relaxed_in": "r²SCAN", "starting_structure": "a calculated one from the Alexandria database"}, "values": {"sites": {"Rh": {"Vzz_1e21_V_per_m2": -4.71, "asymmetry": 0.4}, "Cr": {"Vzz_1e21_V_per_m2": -1.73, "asymmetry": 0.0, "Vzz_axis": "along c", "isotope": "53Cr", "quadrupole_coupling_size_MHz": 6.29, "highest_NQR_line_MHz": 3.15}, "Sn": {"Vzz_1e21_V_per_m2": 3.18, "asymmetry": 0.0}}}, "ground_state": {"method": "r²SCAN", "program": "dft", "energy_above_hull_meV_per_atom": 69, "magnetic_order": "antiferromagnetic"}, "notes_on_the_results": {"notes": ["By Löwdin's projections, Cr's d orbitals hold 4.87 electrons, and dxy + dx²−y² − (dxz + dyz)/2 − dz² is −0.02, with z along the axis of Vzz. These counts move charge from anions to cations, so they compare only between sites with like neighbours, and to about 0.03 electron. A positive imbalance makes Vzz more positive, but uneven p orbitals, which aren't counted, often outweigh it.", "At Rh and Sn, a coarser mesh of k-points may change the gradient by up to a quarter, or by 0.04 × 10²¹ V/m² where it is small.", "The remaining notes are on the crystal's structure and ground state.", "The crystal lies 69 meV per atom above another structure of this formula, one from the Materials Project in space group I4/mmm."]}, "run_times": {"this_property": ["r²SCAN single point with electric field gradients, 2 runs (8 atoms, spin-polarised): 11 s (1,536 k-points) and 26 s (15×15×15 k-mesh) on 16 vCPUs (Intel Xeon).", "r²SCAN single point (8 atoms, 12×12×12 k-mesh, spin-polarised): 21 s on 16 vCPUs (Intel Xeon).", "Together these used 15 vCPU-minutes."]}}